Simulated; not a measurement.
{"formula": "FeP2", "space_group": "Pnnm", "property": "surface energy and band edges", "of": {"face": "(1 1 0)", "termination": "P, with P at 0.97 Å and 2 Fe at 1.70 Å beneath it as cut"}, "method": {"name": "r²SCAN on a slab, with HSE06 for the band edges that are marked so", "program": "dft", "known_error": "In our tests on ten faces, ionisation energies were on average 0.4 eV off in HSE06 and 0.8 in r²SCAN, and up to 1.1 and 1.7 too low (MgO), and seven faces' affinities 0.3 and 0.4 eV off on average, and up to 0.9 and 1.2; the surface energy is untested."}, "notes": ["The slab has no spin, so any moment that Fe would take up at the face is left out.", "The band edges given are the crystal's own.", "Broken P–P bonds may be left dangling, and a face that rebonds can have a far lower energy and other band edges.", "The surface stress is rough: in our test on one face of a metal, it went from 0.8 to 1.9 N/m with the mesh and the thickness.", "The cut breaks 9.8 Fe–P (2.24 Å) and 9.8 P–P (2.24 Å) bonds per nm², for the two new faces together.", "The slab is bare and stoichiometric. A learned potential (PET-OMat) chose its cut and starting positions, from which r²SCAN relaxed it, with its middle held. A reconstruction may have been missed."], "caution": "Some of these results are doubtful; see the notes after them.", "values": {"surface_energy_J_per_m2": 2.13, "ionisation_energy_eV": 5.61, "electron_affinity_eV": 4.95, "ionisation_energy_hse06_eV": 6.4, "electron_affinity_hse06_eV": 4.83, "work_function_eV": 4.84, "gap_at_face_eV": 0.0, "tensile_surface_stress_averaged_over_directions_N_per_m": 2.9, "outer_atoms_move_out_from_slab_middle_A": {"P": -0.5}}, "structure": {"cell": {"a": 4.928, "b": 5.633, "c": 2.718}, "sites": [["Fe", "2a", 0, 0, 0], ["P", "4g", 0.1713, 0.3692, 0]], "relaxed_in": "r²SCAN", "starting_structure": "a calculated one from the Materials Project", "slab": {"atoms": 36, "thickness_A": 22.3, "surface_cell": {"a": 2.72, "b": 7.48, "gamma": 90.0}}}, "ground_state": {"method": "r²SCAN", "program": "dft", "energy_above_hull_meV_per_atom": 0, "magnetic_order": "none"}, "notes_on_the_results": {"notes": ["Relaxing moves P atoms by up to 1.1 Å, so the values are of a face that has rearranged, and may no longer end as it was cut.", "The face has states of its own at the Fermi level. Moments or a larger reconstruction could open a gap and lower the energy.", "In the slab's middle the Fermi level lies 0.1 eV above the crystal's gap. In a thick crystal, charge would pass between the face and the inside and bend the bands, so the ionisation energy and the affinity may be too high by about as much.", "The band edges in HSE06 rest on its gap for the crystal, of 1.57 eV. If this gap lies between the filled and the empty d levels of Fe, HSE06 may overstate it, since in pyrite it sets such levels over 1 eV farther apart than GW does (Zhang and Jiang, 2021, Front. Chem. 9, 747972).", "HSE06 was run on a mesh that is coarse for a slab with no gap, so its band edges are less sure.", "The remaining notes are on the crystal's structure and ground state.", "At its size, the gap in r²SCAN is typically 20 to 40% too narrow, by our tests, and can be under half the real one."]}, "run_times": {"this_property": ["The learned potential PET-OMat, first guess at the structure, which DFT may not use (6 atoms): 9 s on 4 vCPUs (AMD EPYC).", "The learned potential PET-OMat, screening and relaxations of candidate slabs, 3 runs (at most 128 atoms): from 22 s (1 face) to 3.2 min (14 faces) on 16 vCPUs (AMD EPYC), summing to 4.2 min.", "r²SCAN relaxation in a fixed cell, 8 runs (cell with vacuum): from 12 s (24 atoms, 70 k-points, 3 steps) to 39 s (48 atoms, 49 k-points, 3 steps) on 16 vCPUs (AMD EPYC), summing to 2.7 min.", "r²SCAN single point, 6 runs: from 9 s (6 atoms, 2,880 k-points) to 62 s (48 atoms, 100 k-points, cell with vacuum) on 16 vCPUs (AMD EPYC), summing to 3.0 min.", "r²SCAN single point, 6 runs: from 7 s (6 atoms, 396 k-points) to 62 s (24 atoms, 66 k-points, cell with vacuum) on 4 vCPUs (AMD EPYC), summing to 2.7 min.", "HSE06 single point with band energies (6 atoms, 250 k-points, bands at 5 k-points): 15 s on 16 vCPUs (AMD EPYC).", "r²SCAN single point with band energies, 2 runs (6 atoms, bands at 1 k-point): 6 s (270 k-points) and 7 s (250 k-points) on 4 vCPUs (AMD EPYC).", "r²SCAN single point with band energies (24 atoms, 66 k-points, bands at 43 k-points, cell with vacuum): 37 s on 16 vCPUs (AMD EPYC).", "HSE06 single point, 3 runs (cell with vacuum): from 1.9 min (18 atoms, 24 k-points) to 16 min (30 atoms, 16 k-points) on 16 vCPUs (AMD EPYC), summing to 23 min.", "Together these used 9.1 vCPU-hours.", "These runs were for 3 cuts of its faces together."]}}